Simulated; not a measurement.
{"series": "Er on Si's site in different crystals", "what_changes": "the host, in order of its band gap", "about": "These values are gathered from the members' own records, and the series may have further members that aren't given here. A pair of members is compared in the methods that have both. The methods disagree on it if two put it in opposite orders, each by more than any stated margin, and it's otherwise too close to tell if one is within that margin. Signs are counted likewise. A percentage is null where the mean size is within the margin. Agreement between methods doesn't show that they're right.", "quantities": [{"quantity": "the donor level, at which it stops being positive, in eV below the conduction-band bottom", "methods_and_checks": ["Each member is one guest atom in a supercell at one k-point, corrected for the cell's size, and usually by a larger cell in r²SCAN, which in narrow gaps has four. With VASP its structures were searched for in PBEsol and relaxed in r²SCAN, with rVV10 where that is named. The hybrids HSE06 and DD-RSH-CAM, in our DFT code, start mainly from those and from each other's, and r²SCAN's levels are set against HSE06's band edges, so the three aren't independent. Spin–orbit coupling is left out. Where an element has several sites, members may be on different ones. A value that isn't settled is left out, and the members' own records have further doubts. On 104 measured levels r²SCAN was 14% of the gap off on average, which passed our mark. It missed on 3d metals on a site and in Ge. On 105 measured levels HSE06 was 13% of the gap off on average, which passed our mark. It missed on 3d metals on a site, on interstitials and in Ge. On 98 measured levels DD-RSH-CAM was 16% of the gap off on average, which passed our mark. It missed on 3d metals on a site, on interstitials, in Ge, on single acceptors, on interstitial hydrogen and on 3d metals. The tests of the method as it's run here weren't blind: the calculation, and our rules for which values count, were refined after results on those cases had been seen, though nothing was fitted to them. In earlier blind tests against measurement, all three passed our mark on hydrogen and missed it on single donors, and r²SCAN passed it on 3d metals and missed it on single acceptors. A level in the gap is never negative, so the tally of signs says nothing here."], "members": [{"member": "GeSi3 (P-4m2)", "note": "Its 4f electrons are held in the core.", "r²SCAN": 0.63, "HSE06": 0.65, "DD-RSH-CAM": 0.63}, {"member": "GeSi (F-43m)", "note": "Its 4f electrons are held in the core.", "r²SCAN": 0.82, "HSE06": 0.87, "DD-RSH-CAM": 0.8}, {"member": "Si (Fd-3m)", "note": "Its 4f electrons are held in the core.", "r²SCAN": 0.69, "HSE06": 0.78, "DD-RSH-CAM": 0.73}, {"member": "SiC (F-43m)", "note": "Its 4f electrons are held in the core.", "r²SCAN": 1.72, "HSE06": 1.9, "DD-RSH-CAM": 1.93}, {"member": "SiC (P6_3mc)", "note": "Its 4f electrons are held in the core.", "r²SCAN": 2.65, "HSE06": 2.92, "DD-RSH-CAM": 2.94}, {"member": "Si2CN4 (Aea2)", "note": "It is (+3/−1) in HSE06. It is (+2/0) in DD-RSH-CAM. It isn't settled in r²SCAN. Its 4f electrons are held in the core.", "HSE06": 5.05, "DD-RSH-CAM": 5.9}, {"member": "Si3N4 (P6_3/m)", "note": "None is counted, though there may be one, in r²SCAN. It isn't settled in HSE06 and DD-RSH-CAM. Its 4f electrons are held in the core. At a charge of +2 the larger supercell gave no usable energy for its lowest state."}, {"member": "Si3N4 (P31c)", "note": "It is (+1/−1) in HSE06 and DD-RSH-CAM. Its 4f electrons are held in the core.", "r²SCAN": 4.66, "HSE06": 4.56, "DD-RSH-CAM": 5.04}, {"member": "Si2ON2 (Cmc2_1)", "note": "It is (+3/0) in HSE06 and DD-RSH-CAM. It isn't settled in r²SCAN. Its 4f electrons are held in the core.", "HSE06": 5.98, "DD-RSH-CAM": 6.65}], "agreement": {"margin": 0.05, "all methods": {"on_each_member's_sign": {"agree": 8, "disagree": 0}, "on_each_pair's_order": {"agree": 28, "disagree": 0}}, "DD-RSH-CAM against HSE06": {"on_each_member's_sign": {"agree": 8, "disagree": 0}, "on_each_pair's_order": {"agree": 28, "disagree": 0}, "mean_difference": 0.239, "mean_absolute_difference_as_percent_of_the_mean_size": 9.6, "mean_absolute_difference_in_changes_between_members_as_percent_of_their_mean_size": 16.3}, "r²SCAN against HSE06": {"on_each_member's_sign": {"agree": 6, "disagree": 0}, "on_each_pair's_order": {"agree": 15, "disagree": 0}, "mean_difference": -0.085, "mean_absolute_difference_as_percent_of_the_mean_size": 6.1, "mean_absolute_difference_in_changes_between_members_as_percent_of_their_mean_size": 8.8}}}, {"quantity": "the acceptor level, at which it turns negative, in eV above the valence-band top", "methods_and_checks": ["Each member is one guest atom in a supercell at one k-point, corrected for the cell's size, and usually by a larger cell in r²SCAN, which in narrow gaps has four. With VASP its structures were searched for in PBEsol and relaxed in r²SCAN, with rVV10 where that is named. The hybrids HSE06 and DD-RSH-CAM, in our DFT code, start mainly from those and from each other's, and r²SCAN's levels are set against HSE06's band edges, so the three aren't independent. Spin–orbit coupling is left out. Where an element has several sites, members may be on different ones. A value that isn't settled is left out, and the members' own records have further doubts. On 104 measured levels r²SCAN was 14% of the gap off on average, which passed our mark. It missed on 3d metals on a site and in Ge. On 105 measured levels HSE06 was 13% of the gap off on average, which passed our mark. It missed on 3d metals on a site, on interstitials and in Ge. On 98 measured levels DD-RSH-CAM was 16% of the gap off on average, which passed our mark. It missed on 3d metals on a site, on interstitials, in Ge, on single acceptors, on interstitial hydrogen and on 3d metals. The tests of the method as it's run here weren't blind: the calculation, and our rules for which values count, were refined after results on those cases had been seen, though nothing was fitted to them. In earlier blind tests against measurement, all three passed our mark on hydrogen and missed it on single donors, and r²SCAN passed it on 3d metals and missed it on single acceptors. A level in the gap is never negative, so the tally of signs says nothing here."], "members": [{"member": "GeSi3 (P-4m2)", "note": "Its 4f electrons are held in the core.", "r²SCAN": 0.45, "HSE06": 0.26, "DD-RSH-CAM": 0.25}, {"member": "GeSi (F-43m)", "note": "Its 4f electrons are held in the core.", "r²SCAN": 0.48, "HSE06": 0.38, "DD-RSH-CAM": 0.34}, {"member": "Si (Fd-3m)", "note": "Its 4f electrons are held in the core.", "r²SCAN": 0.67, "HSE06": 0.56, "DD-RSH-CAM": 0.53}, {"member": "SiC (F-43m)", "note": "Its 4f electrons are held in the core.", "r²SCAN": 1.09, "HSE06": 0.88, "DD-RSH-CAM": 1.08}, {"member": "SiC (P6_3mc)", "note": "Its 4f electrons are held in the core.", "r²SCAN": 0.91, "HSE06": 0.71, "DD-RSH-CAM": 0.9}, {"member": "Si2CN4 (Aea2)", "note": "It is (+3/−1) in HSE06. It rests on a trapped carrier's orbital in r²SCAN. Its 4f electrons are held in the core.", "r²SCAN": 1.43, "HSE06": 0.73, "DD-RSH-CAM": 1.69}, {"member": "Si3N4 (P6_3/m)", "note": "Its 4f electrons are held in the core. At a charge of +2 the larger supercell gave no usable energy for its lowest state.", "r²SCAN": 0.68, "HSE06": 0.5, "DD-RSH-CAM": 1.12}, {"member": "ZrSiO4 (I4_1/amd)", "note": "It rests on a trapped carrier's orbital in r²SCAN. It isn't settled in HSE06 and DD-RSH-CAM. Its 4f electrons are held in the core. It was also given starting structures that our other runs suggested, which other members may have lacked.", "r²SCAN": 1.9}, {"member": "Si3N4 (P31c)", "note": "It is (+1/−1) in HSE06 and DD-RSH-CAM. Its 4f electrons are held in the core.", "r²SCAN": 1.51, "HSE06": 1.57, "DD-RSH-CAM": 2.22}, {"member": "Si2ON2 (Cmc2_1)", "note": "It rests on a trapped carrier's orbital in r²SCAN. Its 4f electrons are held in the core.", "r²SCAN": 1.52, "HSE06": 0.94, "DD-RSH-CAM": 2.09}, {"member": "HfSiO4 (I4_1/amd)", "note": "It rests on a trapped carrier's orbital in r²SCAN. Its 4f electrons are held in the core. It was also given starting structures that our other runs suggested, which other members may have lacked.", "r²SCAN": 2.08, "HSE06": 1.64, "DD-RSH-CAM": 2.64}, {"member": "SiO2 (P3_221)", "note": "It rests on a trapped carrier's orbital in r²SCAN. It isn't settled in HSE06 and DD-RSH-CAM. Its 4f electrons are held in the core. It has no larger supercell.", "r²SCAN": 2.54}], "agreement": {"margin": 0.05, "all methods": {"on_each_member's_sign": {"agree": 10, "disagree": 0}, "on_each_pair's_order": {"agree": 38, "disagree": 3, "too_close_to_tell": 4}}, "HSE06 against r²SCAN": {"on_each_member's_sign": {"agree": 10, "disagree": 0}, "on_each_pair's_order": {"agree": 40, "disagree": 1, "too_close_to_tell": 4}, "mean_difference": -0.265, "mean_absolute_difference_as_percent_of_the_mean_size": 25.6, "mean_absolute_difference_in_changes_between_members_as_percent_of_their_mean_size": 41.8}, "DD-RSH-CAM against r²SCAN": {"on_each_member's_sign": {"agree": 10, "disagree": 0}, "on_each_pair's_order": {"agree": 40, "disagree": 1, "too_close_to_tell": 4}, "mean_difference": 0.204, "mean_absolute_difference_as_percent_of_the_mean_size": 28.1, "mean_absolute_difference_in_changes_between_members_as_percent_of_their_mean_size": 64.0}}}, {"quantity": "formation energy from the elements at 0 K, with the Fermi level in mid-gap, in eV", "methods_and_checks": ["The guest comes from its element at 0 K, and any atom that it replaces returns to its own, so no compound limits their chemical potentials. The Fermi level is in the middle of HSE06's gap, and each method has its own lowest charge there. The elements have r²SCAN's structures and magnetic orders in each method, but for weak moments and moves worth under 0.05 eV, and any change that r²SCAN found in a larger supercell is added in each. Unless it's noted otherwise, the r²SCAN and rev-vdW-DF2 values are VASP's, shifted by our DFT code's difference from it on single points in r²SCAN. The HSE06 value comes from the same code and supercells as its levels, with no dispersion forces. The rev-vdW-DF2 value comes from single points in VASP on r²SCAN's structures and spins, at each charge within 0.5 eV of the lowest in r²SCAN. HSE06's and rev-vdW-DF2's formation energies haven't been checked against measurements."], "members": [{"member": "GeSi (F-43m)", "note": "The 4f electrons of Er are held in the core, in the metal too, which may move all these values alike by some tenths of an eV. Its 4f electrons are held in the core.", "r²SCAN": 1.77, "HSE06": 1.85, "rev-vdW-DF2": 1.46}, {"member": "Si (Fd-3m)", "note": "The charge in mid-gap is 0 in r²SCAN, −1 in HSE06, −1 in rev-vdW-DF2. The 4f electrons of Er are held in the core, in the metal too, which may move all these values alike by some tenths of an eV. Its 4f electrons are held in the core.", "r²SCAN": 2.46, "HSE06": 2.58, "rev-vdW-DF2": 2.33}, {"member": "SiC (F-43m)", "note": "The 4f electrons of Er are held in the core, in the metal too, which may move all these values alike by some tenths of an eV. Its 4f electrons are held in the core.", "r²SCAN": 4.13, "HSE06": 4.3, "rev-vdW-DF2": 4.24}, {"member": "SiC (P6_3mc)", "note": "The 4f electrons of Er are held in the core, in the metal too, which may move all these values alike by some tenths of an eV. Its 4f electrons are held in the core.", "r²SCAN": 3.22, "HSE06": 3.37, "rev-vdW-DF2": 3.38}, {"member": "Si2CN4 (Aea2)", "note": "The shift of VASP's values is 0.25 eV upwards. The 4f electrons of Er are held in the core, in the metal too, which may move all these values alike by some tenths of an eV. Its 4f electrons are held in the core.", "r²SCAN": 0.09, "HSE06": 0.27, "rev-vdW-DF2": 0.09}, {"member": "Si3N4 (P6_3/m)", "note": "The shift of VASP's values is 0.27 eV upwards. The 4f electrons of Er are held in the core, in the metal too, which may move all these values alike by some tenths of an eV. Its 4f electrons are held in the core. At a charge of +2 the larger supercell gave no usable energy for its lowest state.", "r²SCAN": 1.47, "HSE06": 1.55, "rev-vdW-DF2": 1.72}, {"member": "ZrSiO4 (I4_1/amd)", "note": "The shift of VASP's values is 0.41 eV upwards. The 4f electrons of Er are held in the core, in the metal too, which may move all these values alike by some tenths of an eV. Its 4f electrons are held in the core. It was also given starting structures that our other runs suggested, which other members may have lacked.", "r²SCAN": 2.95, "HSE06": 2.89, "rev-vdW-DF2": 2.94}, {"member": "Si3N4 (P31c)", "note": "The shift of VASP's values is 0.27 eV upwards. The 4f electrons of Er are held in the core, in the metal too, which may move all these values alike by some tenths of an eV. Its 4f electrons are held in the core.", "r²SCAN": 1.3, "HSE06": 1.41, "rev-vdW-DF2": 1.48}, {"member": "Si2ON2 (Cmc2_1)", "note": "The shift of VASP's values is 0.25 eV upwards. The 4f electrons of Er are held in the core, in the metal too, which may move all these values alike by some tenths of an eV. Its 4f electrons are held in the core.", "r²SCAN": 1.2, "HSE06": 1.37, "rev-vdW-DF2": 1.12}, {"member": "HfSiO4 (I4_1/amd)", "note": "The shift of VASP's values is 0.61 eV upwards. The 4f electrons of Er are held in the core, in the metal too, which may move all these values alike by some tenths of an eV. Its 4f electrons are held in the core. It was also given starting structures that our other runs suggested, which other members may have lacked.", "r²SCAN": 2.78, "HSE06": 2.96, "rev-vdW-DF2": 3.08}, {"member": "SiO2 (P3_221)", "note": "The shift of VASP's values is 0.25 eV upwards. The 4f electrons of Er are held in the core, in the metal too, which may move all these values alike by some tenths of an eV. Its 4f electrons are held in the core. It has no larger supercell.", "r²SCAN": 1.03, "HSE06": 1.24, "rev-vdW-DF2": 0.84}], "agreement": {"margin": 0.1, "all methods": {"on_each_member's_sign": {"agree": 10, "disagree": 0, "too_close_to_tell": 1}, "on_each_pair's_order": {"agree": 51, "disagree": 2, "too_close_to_tell": 2}}, "HSE06 against r²SCAN": {"on_each_member's_sign": {"agree": 10, "disagree": 0, "too_close_to_tell": 1}, "on_each_pair's_order": {"agree": 53, "disagree": 0, "too_close_to_tell": 2}, "mean_difference": 0.126, "mean_absolute_difference_as_percent_of_the_mean_size": 6.7, "mean_absolute_difference_in_changes_between_members_as_percent_of_their_mean_size": 5.8}, "rev-vdW-DF2 against r²SCAN": {"on_each_member's_sign": {"agree": 10, "disagree": 0, "too_close_to_tell": 1}, "on_each_pair's_order": {"agree": 51, "disagree": 2, "too_close_to_tell": 2}, "mean_difference": 0.0255, "mean_absolute_difference_as_percent_of_the_mean_size": 7.7, "mean_absolute_difference_in_changes_between_members_as_percent_of_their_mean_size": 16.6}}}]}